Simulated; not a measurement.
{"formula": "Nd4InSbS9", "space_group": "P4_32_12", "property": "the band gap in the modified Becke–Johnson potential, a semilocal stand-in for a hybrid", "method": {"name": "the mBJ potential, starting from the crystal as relaxed in r²SCAN", "program": "VASP 6.6.1", "run_in": "mBJ", "in_general": "Tran and Blaha's potential (2009) is made for gaps. It is self-consistent on the ground state's structure and magnetic order, without spin–orbit coupling. In our tests against measured gaps, it erred by 0.2 eV without bias for 29 common s–p semiconductors, where r²SCAN was 0.55 too low. mBJ averaged 0.7 too low for wide-gap insulators, 0.4 for empty d shells and 1.3 for copper(I). Open d shells can be far off. VASP gives the potential and its levels, and our own scripts find the band edges.", "caveats": ["The authors of mBJ fitted its two parameters to the measured band gaps of 23 solids, and this crystal may have been among them.", "Our PAW files hold the 4f electrons of Nd in the core, as those of a trivalent ion, so its 4f moments and levels are left out unless a method treats that shell by name."]}, "structure": {"cell": {"a": 10.209, "c": 28.038}, "sites": [["Nd", "8b", -0.0006, 0.2346, 0.3007], ["Nd", "8b", 0.0099, 0.3482, 0.4476], ["Nd", "8b", 0.057, 0.7262, 0.5934], ["Nd", "8b", 0.0599, 0.2748, 0.5892], ["In", "8b", 0.0118, 0.7951, 0.4537], ["Sb", "8b", 0.0093, 0.1368, 0.8065], ["S", "4a", 0.1949, 0.1949, 0], ["S", "4a", 0.8189, 0.8189, 0], ["S", "8b", -0.0017, 0.4968, 0.7821], ["S", "8b", 0.0048, 0.6013, 0.4016], ["S", "8b", 0.0042, 0.9854, 0.398], ["S", "8b", 0.0133, 0.1729, 0.7119], ["S", "8b", 0.0213, 0.812, 0.7], ["S", "8b", 0.1755, 0.7015, 0.8737], ["S", "8b", 0.1881, 0.2984, 0.3721], ["S", "8b", 0.1974, 0.7987, 0.9928]], "relaxed_in": "r²SCAN", "starting_structure": "a measured one from the Crystallography Open Database"}, "values": {"band_gap_in_mBJ_in_eV": 2.87, "excess_of_the_least_direct_gap_over_the_band_gap_in_mBJ_in_eV": 0.01}, "notes_on_the_results": {"notes": ["Band gap in mBJ, by VASP, on the structure that r²SCAN gave: 2.87 eV, indirect, from Z to Γ. At their nearest, the two edges' k-points lie 0.11 Å⁻¹ apart. The least direct gap is 2.89 eV, at Γ.", "The potential's strength c, which follows from the cell's mean of |∇ρ|/ρ, is 1.24. Becke and Johnson's own potential has c = 1.", "Band gap in r²SCAN itself, by our DFT code in the ground state: 2.59 eV, direct, at Γ."]}, "run_times": {"this_calculation": ["VASP, mBJ ground state and band-edge search (120 atoms, 9 k-points): 18 h on 60 vCPUs (AMD EPYC)."]}}